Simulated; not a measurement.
{"formula": "Sc2CoNiAl4", "space_group": "Amm2", "property": "orbital make-up of the electronic states", "method": {"name": "r²SCAN, with Löwdin's projections of the states", "program": "our DFT code", "known_error": "In our tests on 61 crystals, our DFT code and VASP agreed within 0.05 eV on a centre and 1 point on a share nine times in ten, but another choice of orbitals often changes a share by 10 to 60% of itself, and typically moves a centre by 0.1 eV, or by 0.3 for an early metal's d and 0.7 for a metal's p."}, "notes": ["Our DFT code projects the states on free atoms' orbitals, made orthogonal by Löwdin's method, and our own script averages over energy, so counts and shares are approximate.", "A shell's centre is the mean energy of the middle 80% of its filled states, over all its element's atoms, and its marks are the means around their 10% and 90% points. Its count includes its share of the bonds, so a formally empty shell has one too.", "Energies are from the Fermi level, and states are counted down to −12 eV, or −17 for Sc 3d and Al 3p. A shell may have gaps between its marks, so its centre is a mean and needn't be a level. Weight in a distant band can pull a mark far out, and the centre too.", "Densities of states are of both spins, and are converged to about 5%, except beside narrow peaks and in dips. Those at the Fermi level are averaged over about 0.1 eV, so beside a steep edge they take in its tail.", "The rest of the states lies in shells that aren't named, such as most elements' outer s, or in no orbital, as between the atoms. Most metals' empty p shells aren't projected on, so their neighbours' counts and shares take in part of that weight.", "The d shell of Sc is wide enough to take in part of the neighbours' states, so its weight in the filled states and at the Fermi level can be too high.", "The remaining notes are on the crystal's structure and ground state.", "r²SCAN puts the magnetic metals Cr, Fe and Co too low in energy beside many of their compounds, so one that has been made can seem unstable, most of all where that element is among its competing phases."], "structure": {"cell": {"a": 6.733, "b": 3.969, "c": 9.426}, "sites": [["Sc", "2a", 0, 0, 0], ["Sc", "2b", 0.5, 0, 0.1298], ["Co", "2a", 0, 0, 0.2746], ["Ni", "2b", 0.5, 0, 0.8524], ["Al", "4c", 0.1965, 0, 0.7144], ["Al", "4c", 0.3015, 0, 0.414]], "relaxed_in": "r²SCAN", "starting_structure": "a calculated one from the Open Quantum Materials Database"}, "values": {"filled_shells": {"Sc 3d": {"electrons_per_atom": 1.8, "centre_eV": -1.88, "lower_mark_eV": -5.1, "upper_mark_eV": -0.2}, "Co 3d": {"electrons_per_atom": 8.1, "centre_eV": -1.48, "lower_mark_eV": -2.8, "upper_mark_eV": -0.6}, "Ni 3d": {"electrons_per_atom": 8.9, "centre_eV": -2.25, "lower_mark_eV": -3.3, "upper_mark_eV": -1.2}, "Al 3p": {"electrons_per_atom": 2.4, "centre_eV": -3.03, "lower_mark_eV": -6.6, "upper_mark_eV": -0.5}}, "states_at_the_fermi_level_per_eV_per_atom": 0.59, "mean_states_per_eV_per_atom_in_ranges_from_the_fermi_level": {"−1.5 to 0 eV": 0.88, "−0.3 to 0 eV": 0.63, "0 to 0.3 eV": 0.47, "0 to 1.5 eV": 0.49}, "shares_at_the_fermi_level_percent": {"Sc 3d": 35, "Al 3p": 30, "Co 3d": 18, "Ni 3d": 7, "the rest": 10}, "states_at_the_fermi_level_per_eV_per_atom_of_its_element": {"Sc 3d": 0.81, "Co 3d": 0.83, "Ni 3d": 0.32, "Al 3p": 0.36}}, "ground_state": {"method": "r²SCAN", "program": "our DFT code", "energy_above_hull_meV_per_atom": 12, "magnetic_order": "none"}, "notes_on_the_results": {"notes": ["Within 1.5 eV of the Fermi level the density of states, per eV and atom and averaged over about 0.1 eV, is highest (1.34) at the lower end of that range. Within 1.5 eV of the Fermi level it is lowest (0.28) at +0.65 eV."]}, "run_times": {"this_property": ["Our DFT code, r²SCAN single point with density of states (8 atoms, 600 k-points, 3,240-point k-mesh for the density of states): 33 s on 16 vCPUs (AMD EPYC)."]}}